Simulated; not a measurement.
{"formula": "Mg2Ni6C", "space_group": "Fm-3m", "property": "Bader charges", "method": {"name": "r²SCAN, with Bader's analysis of the density", "program": "our DFT code", "known_error": "In our tests on over 100 crystals, our DFT code's and VASP's mean charges of an element differed by 0.01 e in the median, and by about 0.3 e at most, in perchlorates, where our DFT code's match a calculation with all the electrons."}, "notes": ["A Bader charge is not an oxidation state: in a salt it's usually smaller, and in an alloy it also counts how the atoms share the space.", "Our own script averages the atoms' charges, and gives any maximum of the density on a bond between two like atoms of a non-metal or metalloid to those atoms.", "Electrons between the atoms, as in an electride, count as an atom's unless the density has a maximum there."], "values": {"mean_charges_e": {"Mg": 1.59, "Ni": -0.36, "C": -1.01}, "mean_basin_volumes_Å3": {"Mg": 5.0, "Ni": 13.5, "C": 8.0}}, "structure": {"cell": {"a": 7.336}, "sites": [["Mg", "8c", 0.25, 0.25, 0.25], ["Ni", "24e", 0.2564, 0, 0], ["C", "4a", 0, 0, 0]], "relaxed_in": "r²SCAN", "starting_structure": "a calculated one from the Alexandria database"}, "ground_state": {"method": "r²SCAN", "program": "our DFT code", "energy_above_hull_meV_per_atom": 0, "magnetic_order": "none"}, "run_times": {"this_property": ["Our DFT code, r²SCAN single point with Bader charges (9 atoms, 1,024 k-points): 22 s on 4 vCPUs (AMD EPYC)."]}}